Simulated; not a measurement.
{"formula": "TiTa2Ru5B2", "space_group": "P4/mbm", "property": "plasma frequency and Fermi velocity", "method": {"name": "r²SCAN", "program": "The DFT code and BoltzTraP2 26.3.1", "known_error": "In our tests on 28 metals, its plasma frequencies missed the measured ones by 13% in the median and were mostly too high, most of all in the magnets Fe and FeSn, at 1.7 and 2.6 times the measured."}, "notes": ["BoltzTraP2 interpolated the bands from 220 irreducible k-points. The sums over the Fermi surface are at 300 K, without spin–orbit coupling. The plasma frequency is Drude's, unscreened. All electrons are taken to have one mean free path λ, which isn't calculated. Correlations that make electrons heavier are left out."], "values": {"plasma_frequency_eV": 2.58, "rms_fermi_velocity_1e5_m_per_s": 3.83, "resistivity_times_mean_free_path_1e-16_ohm_m2": 31.0, "lowest_plasma_frequency_eV": 1.52, "highest_plasma_frequency_eV": 3.92, "resistivity_times_mean_free_path_along_best_axis_1e-16_ohm_m2": 15.2, "resistivity_times_mean_free_path_along_worst_axis_1e-16_ohm_m2": 64.3}, "structure": {"cell": {"a": 9.274, "c": 3.002}, "sites": [["Ti", "2a", 0, 0, 0], ["Ta", "4g", 0.1769, 0.6769, 0], ["Ru", "2c", 0, 0.5, 0.5], ["Ru", "8j", 0.0708, 0.2159, 0.5], ["B", "4g", 0.3763, 0.8763, 0]], "relaxed_in": "r²SCAN", "starting_structure": "a calculated one from the Alexandria database"}, "ground_state": {"method": "r²SCAN", "program": "dft", "energy_above_hull_meV_per_atom": 0, "magnetic_order": "none"}, "notes_on_the_results": {"notes": ["The plasma frequency is 1.52 eV in the ab plane and 3.92 along c, with a root mean square of 2.58. On their own k-mesh, these sums have 0.22 states per eV and atom at the Fermi level.", "The resistivity times λ is 64.3 × 10⁻¹⁶ Ω m² in the ab plane and 15.2 along c, with a harmonic mean of 31.0."]}, "run_times": {"this_property": ["r²SCAN single point with band energies, 5 runs (20 atoms, 162 k-points): from 9 s (bands at 45 k-points) to 49 s (bands at 320 k-points) on 16 vCPUs (AMD EPYC), summing to 2.2 min.", "BoltzTraP2, band interpolation and Boltzmann transport, 3 runs (20 atoms): from 4 s (9 bands, 45 irreducible k-points) to 4 s (10 bands, 220 irreducible k-points) on 4 vCPUs (AMD EPYC), summing to 12 s.", "Together these used 37 vCPU-minutes."]}}